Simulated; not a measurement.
{"formula": "NaLiSO4", "space_group": "P31c", "property": "refractive index and optical absorption", "method": {"name": "r²SCAN by independent particles, moved to HSE06's gap, without excitons, local fields, phonons or spin–orbit coupling", "program": "dft", "known_error": "In our tests on 54 crystals with direct gaps over 1.2 eV, it missed the refractive index measured below the gap by 3% on average, while Abbe numbers were about a quarter too high, and absorption near the edge was often only half the measured."}, "notes": ["The onsets share the error of HSE06's gap. In our tests on 19 crystals other than halides to which it gave over 6 eV, HSE06 missed the measured gap, mostly an edge of absorption, by 0.65 eV on average, and was usually too narrow.", "The remaining notes are on the crystal's structure and ground state.", "The gap in r²SCAN is typically 20 to 30% too narrow, by our tests."], "structure": {"cell": {"a": 7.597, "c": 9.835}, "sites": [["Na", "6c", 0.0263, 0.4813, 0], ["Li", "6c", 0.037, 0.791, 0.2287], ["S", "2a", 0, 0, 0.4885], ["S", "2b", "1/3", "2/3", 0.2947], ["S", "2b", "1/3", "2/3", 0.7261], ["O", "2a", 0, 0, 0.3351], ["O", "2b", "1/3", "2/3", 0.1448], ["O", "2b", "1/3", "2/3", 0.8762], ["O", "6c", 0.0983, 0.2119, 0.0383], ["O", "6c", 0.1593, 0.6831, 0.6748], ["O", "6c", 0.2293, 0.7742, 0.347]], "relaxed_in": "r²SCAN", "starting_structure": "a measured one from the Crystallography Open Database"}, "values": {"refractive_index_at_long_wavelengths": 1.53, "electronic_permittivity": 2.33, "refractive_index_at_589_nm": 1.54, "refractive_index_at_589_nm_by_polarisation": {"across c": 1.53, "along c": 1.54}, "birefringence_at_long_wavelengths": 0.004, "birefringence_at_589_nm": 0.004, "abbe_number": 87, "onset_of_direct_absorption_at_1_per_μm_eV": 8.81, "onset_above_band_gap_eV": 1.13, "onset_of_direct_absorption_at_10_per_μm_eV": 9.63, "direct_absorption_at_589_nm_per_μm": 0, "efficiency_of_an_ideal_solar_cell_0.5_μm_thick_by_direct_absorption_percent": 0.0}, "measured": ["The measured refractive index is 1.495, for light polarised along c, on a sample made by melting (Swanson et al., NBS Monograph 25, Section 6, 1968).", "The measured refractive index is 1.491, for light polarised in the basal plane, on a sample made by melting (Swanson et al., NBS Monograph 25, Section 6, 1968).", "An index that is measured with visible or near-infrared light lies above its long-wavelength limit, and the more so the nearer the light is to the gap.", "Measured: refractive index 1.49 (trigonal 3m, in the basal plane).", "Measured: refractive index 1.495 (trigonal 3m, along c)."], "ground_state": {"method": "r²SCAN", "program": "dft", "energy_above_hull_meV_per_atom": 0, "magnetic_order": "none"}, "notes_on_the_results": {"notes": ["Every transition is moved up by 1.18 eV, which makes the least direct gap 7.69 eV, as in HSE06. That is also its band gap.", "The transition across r²SCAN's least direct gap, at Γ, is forbidden or nearly so: its Kane energy 2|p|²/m is under 0.01 eV. The first transition at that point whose mean Kane energy is 1 eV or more lies 1.68 eV higher.", "Direct absorption that is under 1 per μm, but can still matter in a thick piece, begins at the least direct gap of 7.69 eV.", "Some polarisation reaches 1 per μm at 8.71 eV, and at 9.08 eV all of them do, a spread of 0.37 eV. By axis, it is first reached at 8.71 eV across c and 9.08 eV along c.", "Up to 15 eV, the mean ε₂, smoothed, has peaks of 4.2 at 11.9 eV and 3.1 at 14.1 eV."]}, "run_times": {"this_property": ["HSE06 single point with band energies (42 atoms, 12 k-points, bands at 2 k-points): 47 s on 16 vCPUs (AMD EPYC).", "r²SCAN single point with independent-particle optics (42 atoms, 48 k-points, 127 empty bands): 22 min on 4 vCPUs (AMD EPYC).", "r²SCAN single point with independent-particle optics (42 atoms, 48 k-points, 1 k-point for the optics, 85 empty bands): 23 s on 16 vCPUs (AMD EPYC).", "Together these used 1.8 vCPU-hours."]}}